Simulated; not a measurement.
{"layers_of": "HCOO", "formula": "CHO2", "series": "Only the coverage changes.", "face": "Rh(211)", "about": "Part of a network of reactions for the thermal atomic layer deposition of Rh on itself. The slab was cut from the crystal at rev-vdW-DF2's lattice (a = 3.811 Å), and is 8.4 Å thick, with its lowest 50% of atoms held. It has (111) terraces three atoms wide, between (100) steps. In rev-vdW-DF2's tests of this slab with Cl, CO and an adatom, a finer k-mesh than the energies' moved an energy of adsorption by up to 0.02 eV (1.3%), a wider cell (where the site was the same) by 0.006 eV (0.4%), and more held layers by 0.03 eV (1.7%), where the percentages are of those energies' mean size. The clean slab has no moment in rev-vdW-DF2, but r²SCAN+rVV10 has a magnetic state that is 2 meV an atom lower, which isn't used.", "method": "Plane-wave PAW DFT in our DFT code. rev-vdW-DF2 made the structures and vibrations, from starts that learned potentials proposed, and r²SCAN+rVV10, optB88-vdW and RPBE are single points on those structures. optB88-vdW is close kin to rev-vdW-DF2, so their agreement shows little. RPBE has no dispersion, so it binds large fragments too weakly, to the slab and to each other. A star marks what is adsorbed. Energies are electronic, with no zero-point energy unless they say so. PET-MAD ran with D3 dispersion. The slab is Rh72, with its lowest 36 atoms held, in a cell of 1.07 nm² by 25 Å, with a dipole correction. Its k-mesh is 2×2 shifted for structures and 3×3 for energies, which are extrapolated from a Gaussian smearing of 0.2 eV. Each energy had a search for lower electronic states. rev-vdW-DF2's also tested for a magnet, and the other methods have spin only where it found one. Each layer is the lowest that was found with every copy whole and touching the slab, and with no atom of the slab over about 1.8 Å from its site. It has to repeat with the cell, so an order that doesn't fit is missed. Copies may not come within bonding distance, of about 1.25 single bonds, except by metal, Si or B atoms, or as bare P. Nothing here tests a layer against breaking up, or against a compound of the film.", "known_errors": ["Against 9 binding energies of H, O and small molecules on Ru, Rh and Ir, derived from measurements, the mean absolute error was 0.33 eV (29% of the mean size) in rev-vdW-DF2, 0.49 (43%) in r²SCAN+rVV10, 0.33 (29%) in optB88-vdW and 0.29 (25%) in RPBE. In rev-vdW-DF2, all of them were too strong. RPBE's error is mostly that of NH₃ and two alkanes, which it binds too weakly or not at all. In rev-vdW-DF2, 7 differences between them of over 0.2 eV (0.61 on average) were 25% off, and 100% had the right sign. So rev-vdW-DF2 missed our pass mark (0.2 eV and 25%, with differences under 50% off and 85% right in sign). Trends between faces are barely tested. No measured case had a halogen, a precursor or a large ligand, or was on Mo or a compound.", "Against the 7 densest layers seen in vacuum on Ru and Rh, the mean absolute error was 0.10 of a layer (17% of the mean size) in rev-vdW-DF2, 0.14 (23%) in r²SCAN+rVV10, 0.10 (17%) in optB88-vdW and 0.08 (14%) in RPBE. Ours end where one more molecule binds by under 30 kT, partly at assumed temperatures, and Cl's and Br's were 56% and 31% too dense in rev-vdW-DF2, though slow sticking may limit the measured ones. Against 2 measured falls of binding with coverage on Ru, the mean absolute error was 0.18 eV (41% of the mean size) in rev-vdW-DF2, 0.15 (34%) in r²SCAN+rVV10, 0.18 (40%) in optB88-vdW and 0.07 (16%) in RPBE. So rev-vdW-DF2 met our pass mark (20% in the layers, and 0.2 eV and 50% in the falls). No measured case was of a large ligand, or on Mo or a compound.", "For 42 random fragments and faces, a search twice as long from another seed differed by 0.010 eV a copy on average over 216 counts (4% of their mean change with coverage), and 0.24 at worst, where no atom of the slab had moved by over 0.8 Å. Where one had, it was 0.037 eV a copy on average over 69 counts (11% of their mean change with coverage), and 0.23 at worst.", "In 54 random cases with no spin in the narrower cells, VASP's r²SCAN+rVV10 gave the changes in a copy's mean energy with coverage within 0.011 eV of this program's on average (2.4% of their mean size), and 0.05 eV at worst."], "search": "At each count the learned potential PET-MAD began 64 to 96 relaxations, of ordered and random arrangements and of changes to the lowest. Another learned potential also ranked the lowest, with short anneals. DFT relaxed up to 4 of each count, and a lower one may exist.", "reaction": "2 H2O(g) + CH4(g) → HCOO* + 3.5 H2(g)", "how_to_read": "A further copy's energy is the mean for those added since the row before. Structures have z from the clean slab's highest atom, and leave out H. Distances between copies leave out H. Only the last listed copy vibrates, with everything else still, and it needn't be a typical one.", "clean_face_in_rev-vdW-DF2": {"sides_Å": [[10.44, 0.0], [-2.09, 10.23]], "repeats_of_its_smallest_cell": 6, "work_function_eV": 5.15, "highest_atoms_Å": "Rh 5.91 0.85 -2.24; Rh 5.91 9.37 -2.24; Rh 3.82 2.55 -2.24; Rh 8.00 7.67 -2.24; Rh -0.35 5.96 -2.24; Rh 1.74 4.26 -2.24; Rh 0.00 8.52 -1.37; Rh 2.08 6.82 -1.37; Rh 0.00 0.00 -1.37; Rh 4.17 5.11 -1.37; Rh 6.26 3.41 -1.37; Rh 8.35 1.70 -1.37; Rh 2.43 9.36 -0.72; Rh 4.51 7.66 -0.72; Rh 2.43 0.84 -0.72; Rh 6.60 5.95 -0.72; Rh 8.69 4.25 -0.72; Rh 0.34 2.55 -0.72; Rh 4.83 1.66 0.00; Rh 6.92 -0.05 0.00; Rh 2.75 3.36 0.00; Rh 6.92 8.48 0.00; Rh -1.43 6.77 0.00; Rh 0.66 5.07 0.00"}, "layers": [{"copies": 1, "per_nm²": 0.9, "each_further_copy_eV": {"rev-vdW-DF2": 0.7, "r²SCAN+rVV10": 0.77, "optB88-vdW": 0.56, "RPBE": 1.43, "range": "0.87 eV, 101% of their mean size (0.21 eV without RPBE)", "signs": "agree"}, "in_rev-vdW-DF2": {"copies_by_their_bonds": {"O to 1 Rh (×2)": 1}, "bonds_to_the_slab_Å": {"O–Rh": "2.07"}, "mean_bader_charge_e": -0.53, "work_function_eV": 5.01, "largest_move_of_a_slab_atom_Å": 0.05, "the_last_copy's_wavenumbers_cm-1": "51 104 116 295 329 351 735 962 1298 1322 1482 2953", "structure_Å": "O 3.06 11.93 2.08; C 3.98 11.26 2.64; O 4.82 10.49 2.08"}}, {"copies": 3, "per_nm²": 2.8, "each_further_copy_eV": {"rev-vdW-DF2": 0.73, "r²SCAN+rVV10": 0.81, "optB88-vdW": 0.59, "RPBE": 1.51, "range": "0.92 eV, 101% of their mean size (0.22 eV without RPBE)", "signs": "agree"}, "mean_of_all_copies_eV": {"rev-vdW-DF2": 0.72, "r²SCAN+rVV10": 0.8, "optB88-vdW": 0.58, "RPBE": 1.48}, "in_rev-vdW-DF2": {"copies_by_their_bonds": {"O to 1 Rh (×2)": 3}, "bonds_to_the_slab_Å": {"O–Rh": "2.06"}, "to_the_nearest_other_copy_Å": "3.12", "mean_bader_charge_e": -0.51, "work_function_eV": 4.73, "largest_move_of_a_slab_atom_Å": 0.05, "the_last_copy's_wavenumbers_cm-1": "47 101 128 296 333 355 735 960 1300 1319 1486 2947", "structure_Å": "O -1.14 6.80 2.08; C -0.22 6.12 2.63; O 0.63 5.36 2.08; O 6.89 8.77 2.08; C 6.04 9.53 2.63; O 5.13 10.21 2.08; O 3.04 3.38 2.08; C 3.95 2.71 2.63; O 4.80 1.95 2.08"}}, {"copies": 4, "per_nm²": 3.7, "each_further_copy_eV": {"rev-vdW-DF2": 1.11, "r²SCAN+rVV10": 1.15, "optB88-vdW": 0.91, "RPBE": 2.15, "range": "1.24 eV, 93% of their mean size (0.24 eV without RPBE)", "signs": "agree"}, "mean_of_all_copies_eV": {"rev-vdW-DF2": 0.82, "r²SCAN+rVV10": 0.89, "optB88-vdW": 0.66, "RPBE": 1.65}, "in_rev-vdW-DF2": {"copies_by_their_bonds": {"O to 1 Rh (×2)": 4}, "bonds_to_the_slab_Å": {"O–Rh": "2.06 to 2.10"}, "to_the_nearest_other_copy_Å": "3.10 to 3.20", "mean_bader_charge_e": -0.51, "work_function_eV": 4.63, "largest_move_of_a_slab_atom_Å": 0.11, "the_last_copy's_wavenumbers_cm-1": "106 124 139 309 316 340 742 954 1293 1320 1490 2932", "structure_Å": "O -1.12 6.80 2.08; C -0.22 6.11 2.63; O 0.63 5.35 2.08; O 6.90 8.80 2.07; C 6.04 9.55 2.63; O 5.14 10.24 2.07; O 3.12 3.48 2.06; C 4.02 2.78 2.62; O 4.83 1.97 2.07; O 4.28 7.05 1.35; C 5.05 6.19 1.87; O 6.03 5.58 1.34"}}, {"copies": 5, "per_nm²": 4.7, "each_further_copy_eV": {"rev-vdW-DF2": 1.09, "r²SCAN+rVV10": 1.14, "optB88-vdW": 0.89, "RPBE": 2.16, "range": "1.27 eV, 96% of their mean size (0.25 eV without RPBE)", "signs": "agree"}, "mean_of_all_copies_eV": {"rev-vdW-DF2": 0.87, "r²SCAN+rVV10": 0.94, "optB88-vdW": 0.71, "RPBE": 1.75}, "in_rev-vdW-DF2": {"copies_by_their_bonds": {"O to 1 Rh (×2)": 5}, "bonds_to_the_slab_Å": {"O–Rh": "2.06 to 2.10"}, "to_the_nearest_other_copy_Å": "3.10 to 3.14", "mean_bader_charge_e": -0.51, "work_function_eV": 4.53, "largest_move_of_a_slab_atom_Å": 0.12, "the_last_copy's_wavenumbers_cm-1": "106 128 137 312 318 342 742 954 1294 1319 1491 2933", "structure_Å": "O -1.10 6.84 2.07; C -0.21 6.14 2.63; O 0.65 5.39 2.08; O 8.47 3.64 1.34; C 9.24 2.78 1.86; O 10.22 2.17 1.34; O 6.90 8.79 2.07; C 6.08 9.58 2.62; O 5.21 10.30 2.06; O 4.81 1.94 2.08; C 4.00 2.74 2.63; O 3.12 3.46 2.07; O 4.28 7.06 1.34; C 5.05 6.20 1.86; O 6.02 5.59 1.33"}}, {"copies": 6, "per_nm²": 5.6, "each_further_copy_eV": {"rev-vdW-DF2": 1.08, "r²SCAN+rVV10": 1.12, "optB88-vdW": 0.88, "RPBE": 2.19, "range": "1.31 eV, 99% of their mean size (0.24 eV without RPBE)", "signs": "agree"}, "mean_of_all_copies_eV": {"rev-vdW-DF2": 0.91, "r²SCAN+rVV10": 0.97, "optB88-vdW": 0.74, "RPBE": 1.83}, "in_rev-vdW-DF2": {"copies_by_their_bonds": {"O to 1 Rh (×2)": 6}, "bonds_to_the_slab_Å": {"O–Rh": "2.06 to 2.09"}, "to_the_nearest_other_copy_Å": "3.11 to 3.12", "mean_bader_charge_e": -0.51, "work_function_eV": 4.42, "largest_move_of_a_slab_atom_Å": 0.12, "the_last_copy's_wavenumbers_cm-1": "107 134 136 314 319 345 742 953 1295 1318 1492 2932", "structure_Å": "O 0.64 5.37 2.08; C -0.18 6.16 2.63; O -1.05 6.89 2.07; O 6.92 8.79 2.08; C 6.09 9.58 2.63; O 5.22 10.31 2.07; O 4.83 1.98 2.07; C 4.01 2.77 2.63; O 3.14 3.49 2.07; O 4.29 7.06 1.34; C 5.06 6.20 1.85; O 6.04 5.59 1.33; O 2.21 0.25 1.34; C 2.98 -0.61 1.85; O 3.95 -1.22 1.33; O 8.47 3.65 1.33; C 9.23 2.79 1.85; O 10.21 2.18 1.32"}}, {"copies": 7, "per_nm²": 6.6, "each_further_copy_eV": {"rev-vdW-DF2": 2.25, "r²SCAN+rVV10": 2.04, "optB88-vdW": 2.11, "RPBE": 4.04, "range": "2.00 eV, 77% of their mean size (0.21 eV without RPBE)", "signs": "agree"}, "mean_of_all_copies_eV": {"rev-vdW-DF2": 1.1, "r²SCAN+rVV10": 1.12, "optB88-vdW": 0.93, "RPBE": 2.14}, "in_rev-vdW-DF2": {"copies_by_their_bonds": {"O to 1 Rh (×2)": 5, "O to 1 Rh; O to 2 Rh": 2}, "bonds_to_the_slab_Å": {"O–Rh": "2.07 to 2.16"}, "to_the_nearest_other_copy_Å": "2.66 to 3.09", "mean_bader_charge_e": -0.51, "work_function_eV": 4.21, "largest_move_of_a_slab_atom_Å": 0.14, "the_last_copy_is_bonded": "O to 1 Rh (×2)", "the_last_copy's_wavenumbers_cm-1": "114 160 185 289 323 331 754 955 1312 1322 1519 2914", "structure_Å": "O 10.37 1.96 1.31; C 9.24 1.49 1.55; O 8.29 1.43 0.69; O 6.32 5.39 1.34; C 7.13 4.58 1.88; O 8.15 4.03 1.37; O 2.03 6.57 0.71; C 2.97 6.72 1.57; O 4.11 7.17 1.32; O 0.57 4.54 2.15; C 1.53 3.89 2.66; O 2.57 3.45 2.09; O 9.07 7.23 2.07; C 8.24 8.00 2.62; O 7.32 8.68 2.06; O 5.15 1.70 2.09; C 5.81 0.79 2.68; O 6.50 -0.14 2.17; O 1.84 9.14 1.36; C 0.81 9.68 1.86; O -0.01 10.47 1.31"}}, {"copies": 8, "per_nm²": 7.5, "each_further_copy_eV": {"rev-vdW-DF2": 2.38, "r²SCAN+rVV10": 2.4, "optB88-vdW": 2.23, "RPBE": 3.77, "range": "1.54 eV, 57% of their mean size (0.17 eV without RPBE)", "signs": "agree"}, "mean_of_all_copies_eV": {"rev-vdW-DF2": 1.26, "r²SCAN+rVV10": 1.28, "optB88-vdW": 1.1, "RPBE": 2.35}, "in_rev-vdW-DF2": {"copies_by_their_bonds": {"O to 1 Rh (×2)": 4, "O to 1 Rh; O to 2 Rh": 3, "O to 1 Rh": 1}, "bonds_to_the_slab_Å": {"O–Rh": "1.99 to 2.18"}, "to_the_nearest_other_copy_Å": "2.59 to 2.91", "mean_bader_charge_e": -0.5, "work_function_eV": 4.98, "largest_move_of_a_slab_atom_Å": 0.15, "the_last_copy_is_bonded": "O to 1 Rh (×2)", "the_last_copy's_wavenumbers_cm-1": "136 160 209 292 338 350 750 973 1300 1316 1497 2939", "structure_Å": "O 7.56 9.17 1.82; C 7.33 8.62 3.00; O 7.66 9.16 4.04; O 8.60 4.08 1.52; C 8.70 5.03 2.34; O 8.84 6.25 2.07; O 6.06 3.23 0.70; C 5.87 4.17 1.56; O 6.08 5.38 1.33; O 8.26 1.43 0.72; C 9.21 1.56 1.58; O 10.34 2.03 1.31; O -0.22 8.35 0.66; C 0.72 8.33 1.54; O 1.88 8.73 1.32; O 2.95 3.97 2.02; C 2.16 4.79 2.56; O 1.20 5.40 2.02; O 4.54 9.42 2.04; C 4.24 8.21 2.24; O 4.16 7.27 1.39; O 4.26 1.37 2.07; C 3.07 0.99 2.30; O 2.18 0.72 1.46"}}, {"copies": 9, "per_nm²": 8.4, "each_further_copy_eV": {"rev-vdW-DF2": 2.6, "r²SCAN+rVV10": 2.69, "optB88-vdW": 2.41, "RPBE": 4.03, "range": "1.62 eV, 55% of their mean size (0.28 eV without RPBE)", "signs": "agree"}, "mean_of_all_copies_eV": {"rev-vdW-DF2": 1.41, "r²SCAN+rVV10": 1.44, "optB88-vdW": 1.24, "RPBE": 2.53}, "in_rev-vdW-DF2": {"copies_by_their_bonds": {"O to 1 Rh (×2)": 4, "O to 1 Rh; O to 2 Rh": 3, "O to 1 Rh": 2}, "bonds_to_the_slab_Å": {"O–Rh": "2.03 to 2.16"}, "to_the_nearest_other_copy_Å": "2.32 to 2.82", "mean_bader_charge_e": -0.48, "work_function_eV": 5.11, "largest_move_of_a_slab_atom_Å": 0.18, "the_last_copy_is_bonded": "O to 1 Rh", "the_last_copy's_wavenumbers_cm-1": "92 128 187 202 251 325 726 1004 1148 1366 1616 2970", "structure_Å": "O 2.08 6.57 0.65; C 3.01 6.76 1.53; O 4.11 7.30 1.25; O 6.14 3.14 0.67; C 7.10 3.16 1.54; O 8.23 3.62 1.31; O 8.28 6.54 2.05; C 7.11 6.11 2.25; O 6.27 5.78 1.36; O 1.97 2.69 2.00; C 0.81 2.23 2.16; O -0.07 1.99 1.29; O 0.17 4.77 2.13; C 0.26 5.59 3.15; O 0.61 6.76 3.19; O 2.57 11.32 2.08; C 2.39 10.09 2.32; O 2.30 9.17 1.46; O 7.14 9.12 2.00; C 6.33 9.91 2.55; O 5.34 10.49 2.01; O -0.16 8.22 0.62; C -0.36 9.12 1.52; O -0.20 10.34 1.30; O 3.73 4.55 1.50; C 4.14 4.17 2.70; O 4.46 4.97 3.56"}}, {"copies": 10, "per_nm²": 9.4, "each_further_copy_eV": {"rev-vdW-DF2": 3.9, "r²SCAN+rVV10": 4.05, "optB88-vdW": 3.73, "RPBE": 5.08, "range": "1.35 eV, 32% of their mean size (0.32 eV without RPBE)", "signs": "agree"}, "mean_of_all_copies_eV": {"rev-vdW-DF2": 1.66, "r²SCAN+rVV10": 1.7, "optB88-vdW": 1.49, "RPBE": 2.79}, "in_rev-vdW-DF2": {"copies_by_their_bonds": {"O to 1 Rh": 4, "O to 1 Rh; O to 2 Rh": 4, "O to 1 Rh (×2)": 2}, "bonds_to_the_slab_Å": {"O–Rh": "1.99 to 2.14"}, "to_the_nearest_other_copy_Å": "2.51 to 2.79", "mean_bader_charge_e": -0.47, "work_function_eV": 5.58, "largest_move_of_a_slab_atom_Å": 0.18, "the_last_copy_is_bonded": "O to 1 Rh", "the_last_copy's_wavenumbers_cm-1": "102 109 130 182 262 369 701 978 1223 1321 1591 2854", "structure_Å": "O 2.61 3.00 2.20; C 2.67 3.84 3.20; O 2.79 5.06 3.20; O 9.37 -1.57 2.04; C 9.40 -0.76 3.08; O 9.27 0.45 3.13; O 1.89 6.57 0.64; C 1.87 7.47 1.55; O 2.09 8.68 1.32; O 8.08 1.51 0.60; C 7.87 2.44 1.48; O 8.06 3.64 1.23; O 6.20 5.42 1.21; C 5.07 4.98 1.50; O 4.11 4.88 0.64; O 2.01 0.37 1.27; C 1.71 -0.81 1.54; O 1.65 -1.75 0.65; O 4.48 7.42 1.45; C 4.52 8.36 2.30; O 4.62 9.59 2.06; O 0.08 2.17 1.31; C 0.07 3.08 2.20; O 0.22 4.32 2.02; O -0.38 7.21 3.39; C -1.32 6.45 3.16; O -1.87 6.14 2.03; O 5.59 2.72 3.26; C 4.97 1.68 3.07; O 4.64 1.14 1.93"}}, {"copies": 12, "per_nm²": 11.2, "each_further_copy_eV": {"rev-vdW-DF2": 3.75, "r²SCAN+rVV10": 3.78, "optB88-vdW": 3.61, "RPBE": 5.32, "range": "1.71 eV, 42% of their mean size (0.17 eV without RPBE)", "signs": "agree"}, "mean_of_all_copies_eV": {"rev-vdW-DF2": 2.01, "r²SCAN+rVV10": 2.04, "optB88-vdW": 1.84, "RPBE": 3.21}, "in_rev-vdW-DF2": {"copies_by_their_bonds": {"O to 1 Rh; O to 2 Rh": 6, "O to 1 Rh": 6}, "bonds_to_the_slab_Å": {"O–Rh": "2.00 to 2.11"}, "to_the_nearest_other_copy_Å": "2.47 to 2.64", "mean_bader_charge_e": -0.45, "work_function_eV": 7.23, "largest_move_of_a_slab_atom_Å": 0.24, "the_last_copy_is_bonded": "O to 1 Rh", "the_last_copy's_wavenumbers_cm-1": "96 129 194 219 247 266 714 966 1124 1312 1632 3047", "structure_Å": "O 4.18 4.70 0.54; C 5.00 4.97 1.50; O 6.08 5.55 1.30; O 6.23 2.97 0.59; C 7.12 3.21 1.49; O 8.15 3.86 1.25; O 8.35 1.29 0.54; C 9.17 1.56 1.50; O 10.25 2.14 1.30; O -0.03 -0.44 0.59; C 0.85 -0.20 1.49; O 1.89 0.45 1.25; O 0.00 8.11 0.54; C 0.82 8.38 1.50; O 1.90 8.96 1.30; O 2.06 6.38 0.59; C 2.94 6.62 1.49; O 3.98 7.27 1.25; O 0.06 4.65 2.15; C 0.38 5.26 3.26; O 1.02 6.29 3.43; O 2.51 3.52 2.14; C 1.97 2.84 3.14; O 2.01 3.28 4.27; O 4.24 1.25 2.15; C 4.55 1.85 3.26; O 5.19 2.89 3.42; O 4.60 10.34 2.14; C 4.06 9.65 3.14; O 4.09 10.10 4.27; O 6.32 8.06 2.15; C 6.64 8.67 3.26; O 7.28 9.70 3.43; O 8.77 6.93 2.14; C 8.24 6.25 3.14; O 8.27 6.69 4.27"}}], "denser_layers": "With 13 copies PET-MAD's relaxations left no such layer: two copies came within bonding distance (30 starts); a copy rose out of contact with the slab (2 starts). DFT didn't try that count. So the last row is where the search ended, and a real layer may saturate before or after it.", "whether_the_methods_agree_on_further_copies": {"margin_eV": 0.05, "on_each_member's_sign": {"agree": 10, "disagree": 0}, "on_each_pair's_order": {"agree": 38, "disagree": 2, "too_close_to_tell": 5}}, "run_times": ["a search for a fragment's layers with the learned potential PET-MAD (144 atoms): 5,869 s on 16 vCPUs (AMD EPYC).", "anneals by molecular dynamics, and relaxations with a learned potential, and not DFT, 10 runs (76 to 120 atoms): 37 to 104 s each on one shared H100.", "relaxations with a learned potential, and not DFT, 10 runs (76 to 120 atoms): 1 to 2 s each on one shared H100.", "rev-vdW-DF2 relaxation of a slab in our DFT code, 41 runs (72 to 120 atoms): 34 to 329 s each on 16 vCPUs (AMD EPYC, Intel Xeon).", "rev-vdW-DF2 single point on a slab in our DFT code, with a search for lower electronic states, 12 runs (72 to 120 atoms): 25 to 783 s each on 16 vCPUs (AMD EPYC, Intel Xeon).", "r²SCAN+rVV10 single point on a slab in our DFT code, with a search for lower electronic states, 11 runs (72 to 120 atoms): 122 to 401 s each on 16 vCPUs (AMD EPYC).", "optB88-vdW single point on a slab in our DFT code, with a search for lower electronic states, 11 runs (72 to 120 atoms): 38 to 200 s each on 16 vCPUs (AMD EPYC, Intel Xeon).", "RPBE single point on a slab in our DFT code, with a search for lower electronic states, 11 runs (72 to 120 atoms): 29 to 91 s each on 16 vCPUs (AMD EPYC).", "rev-vdW-DF2 force constants of an adsorbate by finite differences in our DFT code, 10 runs (76 to 120 atoms): 453 to 814 s each on 16 vCPUs (AMD EPYC, Intel Xeon)."]}